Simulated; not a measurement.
{"formula": "AgCuGa2Se4", "space_group": "I-4", "property": "orbital make-up of the electronic states", "method": {"name": "r²SCAN, with Löwdin's projections of the states", "program": "our DFT code", "known_error": "In our tests on 61 crystals, our DFT code and VASP agreed within 0.05 eV on a centre and 1 point on a share nine times in ten, but another choice of orbitals often changes a share by 10 to 60% of itself, and typically moves a centre by 0.1 eV, or by 0.3 for an early metal's d and 0.7 for a metal's p."}, "notes": ["Our DFT code projects the states on free atoms' orbitals, made orthogonal by Löwdin's method, and our own script averages over energy, so counts and shares are approximate.", "A shell's centre is the mean energy of the middle 80% of its filled states, over all its element's atoms, and its marks are the means around their 10% and 90% points. Its count includes its share of the bonds, so a formally empty shell has one too.", "Energies are from the valence-band top, and states are counted down to −12 eV, or −17 for Ga 4s, Ga 4p and Se 4p. A shell may have gaps between its marks, so its centre is a mean and needn't be a level. Weight in a distant band can pull a mark far out, and the centre too.", "The shares of the highest filled and the lowest empty state are means over any states that are degenerate with them. Those within 0.3 eV can differ, since a flatter band nearby can outweigh that state.", "These states are calculated without spin–orbit coupling, which would split Se 4p.", "The remaining notes are on the crystal's structure and ground state.", "r²SCAN puts Cu's and Ag's filled d levels too high, so such a compound's gap is typically 0.6 to 1.1 eV too narrow, and can close."], "caution": "Some of these results are doubtful; see the notes after them.", "values": {"filled_shells": {"Ag 4d": {"electrons_per_atom": 9.8, "centre_eV": -3.59, "lower_mark_eV": -4.7, "upper_mark_eV": -1.8}, "Cu 3d": {"electrons_per_atom": 9.8, "centre_eV": -1.58, "lower_mark_eV": -3.3, "upper_mark_eV": -0.6}, "Ga 4s": {"electrons_per_atom": 1.1, "centre_eV": -7.75, "lower_mark_eV": -14.1, "upper_mark_eV": -4.1}, "Ga 4p": {"electrons_per_atom": 1.7, "centre_eV": null, "lower_mark_eV": null, "upper_mark_eV": -2.0}, "Se 4p": {"electrons_per_atom": 4.6, "centre_eV": -3.47, "lower_mark_eV": -6.1, "upper_mark_eV": -0.9}}, "shares_within_0.3_eV_of_the_valence_band_top_percent": {"Se 4p": 53, "Cu 3d": 35, "Ag 4d": 7, "Ga 4p": 2, "the rest": 3}, "shares_within_0.3_eV_of_the_conduction_band_bottom_percent": {"Ga 4s": 28, "Se 4p": 20, "Cu 3d": 3, "Ag 4d": 1, "the rest": 48}, "shares_of_the_highest_filled_state_percent": {"Se 4p": 57, "Cu 3d": 34, "Ag 4d": 7, "Ga 4p": 1, "the rest": 2}, "shares_of_the_lowest_empty_state_percent": {"Ga 4s": 31, "Se 4p": 11, "Cu 3d": 1, "the rest": 57}}, "structure": {"cell": {"a": 5.785, "c": 11.144}, "sites": [["Ag", "2a", 0, 0, 0], ["Cu", "2c", 0, 0.5, 0.25], ["Ga", "2b", 0, 0, 0.5], ["Ga", "2d", 0, 0.5, 0.75], ["Se", "8g", 0.2352, 0.2361, 0.3682]], "relaxed_in": "r²SCAN", "starting_structure": "a calculated one from the Materials Project"}, "ground_state": {"method": "r²SCAN", "program": "our DFT code", "energy_above_hull_meV_per_atom": 11, "magnetic_order": "none"}, "notes_on_the_results": {"notes": ["Part of Ga 4p lies far down, among the s bands, which pull its lower mark down to −13.7 eV, and can pull its centre too, which comes out at −6.23 eV, so neither is given as a value.", "At the conduction-band bottom the band is so light that few k-points lie near it, so the shares within 0.3 eV of it may be off by 10 points.", "The rest of the states lies in shells that aren't named, such as most elements' outer s, or in no orbital, as between the atoms. At the conduction-band bottom it is so large that the named shells are a poor description. Most metals' empty p shells aren't projected on, so their neighbours' counts and shares take in part of that weight."]}, "run_times": {"this_property": ["Our DFT code, r²SCAN single point with density of states (8 atoms, 6×6×6 k-mesh, 11×11×11 k-mesh for the density of states): 26 s on 16 vCPUs (AMD EPYC)."]}}